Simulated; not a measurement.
{"formula": "Sc4Rh2PdAu", "space_group": "R-3m", "property": "optical response and colour of a metal", "method": {"name": "r²SCAN", "program": "dft", "known_error": "In our tests on 21 metals, its reflectance near 633 nm missed the measured one by 4 percentage points in the median, but by 19 to 28 in copper, TiN and AuAl₂, and in an earlier test by 38 in VN."}, "notes": ["The spectrum is that of independent particles, without local fields or spin–orbit coupling. The free electrons' damping isn't calculated, but taken as 0.1 eV. The transitions between bands are smeared by 0.1 eV, and their lifetimes, which would smooth peaks and dips, are left out.", "A reflectance is a flat surface's at normal incidence, and the colour is that of its mirror reflection in daylight. They and ε are means over polarisations. The film is free-standing and has that mean ε, and the sunlight is AM1.5G. The sphere is far smaller than the wavelength, and a value for a range is a mean over photon energy. The dip is the lowest clear local minimum from 390 to 750 nm, and its place is only rough.", "The lowest plasmon is taken as the first energy at which ε₁ rises through zero with an ε₂ under 2, or under 5 if that zero is sharp. The strongest peak of energy loss can lie far higher. Over 8 eV ε₁ often grazes zero, so the plasmon can be many eV wide, and another zero could have counted. Its energy hasn't been tested against measurement."], "values": {"unscreened_plasma_energy_of_free_electrons_eV": 5.99, "polarisation_of_plasmon_and_onset": "none, as they are those of the mean ε", "lowest_plasmon_eV": 11.89, "interband_onset_eV": null, "reflectance_percent": {"450 nm": 30, "550 nm": 41, "633 nm": 59, "650 nm": 59}, "permittivity_at_633_nm": {"ε1": -6.1, "ε2": 8.6}, "dip_in_reflectance": {"wavelength_nm": 480, "reflectance_percent": 27}, "interband_ε2": {"0.5 eV": 49, "0.75 eV": 22, "1 eV": 13, "1.25 eV": 7.4, "1.5 eV": 6.8, "2 eV": 7.4, "3 eV": 6.8, "5 eV": 12}, "plasmonic_quality_−ε1/ε2_at_633_nm": 0.71, "colour_CIELAB": {"L*": 71, "a*": 13, "b*": 18, "C*": 23}, "sunlight_absorbed_by_an_opaque_piece_percent": 38, "daylight_through_a_10_nm_film_percent": 54, "width_of_hyperbolic_range_eV": 0.0, "absorption_of_a_small_sphere_in_water_um2_per_um3": {"400 to 700 nm": 26, "700 to 1350 nm": 7.3}, "mean_interband_ε2_from_800_to_2500_nm": 16}, "structure": {"cell": {"a": 4.635, "c": 22.724}, "sites": [["Sc", "6c", 0, 0, 0.1233], ["Sc", "6c", 0, 0, 0.3736], ["Rh", "6c", 0, 0, 0.2509], ["Pd", "3a", 0, 0, 0], ["Au", "3b", 0, 0, 0.5]], "relaxed_in": "r²SCAN", "starting_structure": "a calculated one from the Alexandria database"}, "ground_state": {"method": "r²SCAN", "program": "dft", "energy_above_hull_meV_per_atom": 45, "magnetic_order": "none"}, "notes_on_the_results": {"notes": ["The mean ε₁ first rises through zero at 2.38 eV, but with an ε₂ of 5.4 that is too damped to count as a plasmon. The lowest zero that is sharp, or has little loss, is the plasmon at 11.89 eV.", "Up to 8 eV, the mean ε₂ of the transitions between bands has local peaks of 9.7 at 1.8 eV and 16 at 4.5 eV. It is already over 1 at 0.3 eV, the lowest energy that is looked at, so no onset is given. A clear window, in which it stays under 1 just above the plasmon, is looked for only where the plasmon lies under 5 eV.", "Between 0.5 and 5 eV, a small sphere of it in water absorbs with its most prominent peak at 2.21 eV, where its cross-section for each volume is 39 μm² per μm³ and ε is −2.4 + 5.7i. The sphere's plasmon needs ε₁ near −3.5 and a small ε₂."]}, "run_times": {"this_property": ["r²SCAN single point with independent-particle optics (8 atoms, 500 k-points, 136 bands, k·p interpolation between the k-points): 95 s on 4 vCPUs (AMD EPYC)."]}}